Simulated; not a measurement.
{"formula": "Mg4CoIn", "space_group": "Immm", "property": "electric field gradients and quadrupole couplings", "method": {"name": "r²SCAN", "program": "dft", "known_error": "In our tests on 74 crystals, none a known magnet or with a U, 83 quadrupole couplings lay typically 10% from the measured ones, but small ones can be far off, and in four salts with nearly degenerate d orbitals Fe's Mössbauer splittings were mostly 1.6 to 3 times too large."}, "notes": ["The gradients are for atoms at rest. Vzz is the tensor's principal value of largest size. A coupling is the size of eQVzz/h, for the isotope's tabulated quadrupole moment Q (Stone, IAEA, INDC(NDS)-0833, 2021). A site's number counts its element's sites in the structure's order.", "Spin–orbit coupling is left out, which can move the gradients at and beside In. In our tests it moved some heavy elements' by next to nothing, and Bi's in Bi₂Se₃ by over half.", "The gradients are those of the magnetic state, whose order, uneven filling of the orbitals or slight distortion can give a site a gradient or an asymmetry that the structure's symmetry forbids. Where it makes a site's atoms differ, the largest is given. An NQR line leaves out the hyperfine field of that order, which would split it.", "The remaining notes are on the crystal's structure and ground state.", "r²SCAN puts the magnetic metals Cr, Fe and Co too low in energy beside many of their compounds, so one that has been made can seem unstable, most of all where that element is among its competing phases.", "r²SCAN can give a metal moments that are too large, or that the real one lacks, and can choose the wrong order."], "caution": "Some of these results are doubtful; see the notes after them.", "values": {"sites": {"Mg1": {"Vzz_1e21_V_per_m2": -1.61, "asymmetry": 0.41, "isotope": "25Mg", "quadrupole_coupling_size_MHz": 7.73, "highest_NQR_line_MHz": 2.25}, "Mg2": {"Vzz_1e21_V_per_m2": -1.43, "asymmetry": 0.82, "isotope": "25Mg", "quadrupole_coupling_size_MHz": 6.89, "highest_NQR_line_MHz": 1.88}, "Mg3": {"Vzz_1e21_V_per_m2": -1.29, "asymmetry": 0.68, "isotope": "25Mg", "quadrupole_coupling_size_MHz": 6.21, "highest_NQR_line_MHz": 1.73}, "Co": {"Vzz_1e21_V_per_m2": 2.24, "asymmetry": 0.21, "isotope": "59Co", "quadrupole_coupling_size_MHz": 22.8, "highest_NQR_line_MHz": 4.85}, "In": {"Vzz_1e21_V_per_m2": 6.66, "asymmetry": 0.65, "Vzz_axis": "along b", "isotope": "115In", "quadrupole_coupling_size_MHz": 124, "highest_NQR_line_MHz": 20.0}}}, "structure": {"cell": {"a": 4.957, "b": 7.201, "c": 13.648}, "sites": [["Mg", "4g", 0, 0.3014, 0], ["Mg", "4i", 0, 0, 0.1735], ["Mg", "8l", 0, 0.2576, 0.3732], ["Co", "4e", 0.2605, 0, 0], ["In", "4j", 0.5, 0, 0.3115]], "relaxed_in": "r²SCAN", "starting_structure": "a calculated one from the Alexandria database"}, "ground_state": {"method": "r²SCAN", "program": "dft", "energy_above_hull_meV_per_atom": 58, "magnetic_order": "antiferromagnetic"}, "notes_on_the_results": {"notes": ["By Löwdin's projections, In's p orbital along the axis of Vzz holds 1.19 electrons, and the two across it 1.30 each on average. These counts move charge from anions to cations, so they compare only between sites with like neighbours, and to about 0.03 electron. In our tests an imbalance of under 0.2 electron followed the gradient poorly.", "At Mg1, Mg2, Mg3 and Co, a coarser mesh of k-points may change the gradient by up to a quarter, or by 0.04 × 10²¹ V/m² where it is small.", "Where the asymmetry is near 1, Vzz's sign and axis say little.", "The remaining notes are on the crystal's structure and ground state.", "In its magnetic order, a distortion shifts atoms by up to 0.02 Å, which is averaged out in the structure that is given."]}, "run_times": {"this_property": ["r²SCAN single point with electric field gradients, 2 runs (24 atoms, spin-polarised): 71 s (200 k-points) and 2.5 min (512 k-points) on 16 vCPUs (AMD EPYC).", "r²SCAN single point (24 atoms, 240 k-points, spin-polarised): 93 s on 16 vCPUs (AMD EPYC).", "Together these used 84 vCPU-minutes."]}}